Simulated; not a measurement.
{"formula": "CaZn6Al", "space_group": "P4/mmm", "property": "Bader charges", "method": {"name": "r²SCAN, with Bader's analysis of the density", "program": "our DFT code", "known_error": "In our tests on over 100 crystals, our DFT code's and VASP's mean charges of an element differed by 0.01 e in the median, and by about 0.3 e at most, in perchlorates, where our DFT code's match a calculation with all the electrons."}, "notes": ["Sites are numbered by element in the order of the structure's list, and are given only where an element's atoms differ by 0.05 e or more.", "A Bader charge is not an oxidation state: in a salt it's usually smaller, and in an alloy it also counts how the atoms share the space.", "Our own script averages the atoms' charges, and gives any maximum of the density on a bond between two like atoms of a non-metal or metalloid to those atoms.", "Electrons between the atoms, as in an electride, count as an atom's unless the density has a maximum there."], "values": {"mean_charges_e": {"Ca": 1.41, "Zn": -0.38, "Al": 0.88}, "charges_of_unlike_sites_e": {"Zn1": -0.45, "Zn2": -0.35}, "mean_basin_volumes_Å3": {"Ca": 14.6, "Zn": 19.6, "Al": 12.4}}, "structure": {"cell": {"a": 4.177, "c": 8.304}, "sites": [["Ca", "1a", 0, 0, 0], ["Zn", "2h", 0.5, 0.5, 0.1479], ["Zn", "4i", 0, 0.5, 0.3211], ["Al", "1b", 0, 0, 0.5]], "relaxed_in": "r²SCAN", "starting_structure": "a calculated one from the Alexandria database"}, "ground_state": {"method": "r²SCAN", "program": "our DFT code", "energy_above_hull_meV_per_atom": 134, "magnetic_order": "none"}, "run_times": {"this_property": ["Our DFT code, r²SCAN single point with Bader charges (8 atoms, 576 k-points): 15 s on 4 vCPUs (AMD EPYC)."]}}